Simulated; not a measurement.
{"fragment": "ScI3", "formula": "ScI3", "covered_by": "I*, 6 in the cell, or 5.2 a nm²", "face": "Al₃Sc(111)", "about": "Part of a network of reactions for the thermal atomic layer deposition of Al3Sc on itself. The slab was cut from the crystal at rev-vdW-DF2's lattice (a = 4.094 Å), and is 7.3 Å thick, with its lowest 50% of atoms held and Al and Sc outermost. In rev-vdW-DF2 it had the lowest surface energy of 9 endings of 5 low-index faces that aren't polar, each in its smallest cell, at chemical potentials midway between those of the film's equilibria with its two neighbouring solids. In rev-vdW-DF2's tests of this slab with Cl, CO and an adatom, a finer k-mesh than the energies' moved an energy of adsorption by up to 0.03 eV (2.3%), a wider cell (where the site was the same) by 0.04 eV (2.8%), and more held layers by 0.11 eV (7.6%), where the percentages are of those energies' mean size.", "method": "Plane-wave PAW DFT in our DFT code. rev-vdW-DF2 made the structures and vibrations, from starts that learned potentials proposed, and r²SCAN+rVV10, optB88-vdW and RPBE are single points on those structures. optB88-vdW is close kin to rev-vdW-DF2, so their agreement shows little. RPBE has no dispersion, so it binds large fragments too weakly, to the slab and to each other. A star marks what is adsorbed. Energies are electronic, with no zero-point energy unless they say so. PET-MAD ran with D3 dispersion. The slab is Al48Sc16, with its lowest 32 atoms held, in a cell of 1.16 nm² by 30 Å, with a dipole correction. Its k-mesh is 2×2 shifted for structures and 3×3 shifted for energies, which are extrapolated from a Gaussian smearing of 0.2 eV. Each energy had a search for lower electronic states. rev-vdW-DF2's also tested for a magnet, and the other methods have spin only where it found one. In a bond or a structure the slab's atoms are marked (s) and the layer's (l), and z is from the slab's highest atom under the layer alone. Atoms count as bonded within 1.22 times the sum of their covalent radii plus 0.1 Å, and hollows of different stacking aren't told apart. Wavenumbers are with the slab held still, so by the reduced mass the stretch of a bond to one of its atoms is too low, by up to about half where that atom is much the lighter. The layer is held still too, so the stretch of a heavy atom's bond to one of its light atoms can be several times too low. The layer's copies are spectators, and whatever the equation names is added to them. Every structure has that same count, which stay whole on the slab but are arranged anew, and its energy is taken against the layer alone, as its own search arranged it, which needn't be the lowest way. What is added can squeeze the spectators into the rest of a small cell, which can cost more than on a wide face at this coverage. Only a metal atom that is added, bare or in a complex, may bond to spectators, and not if one of its ligands is their like. Any other bond to one counts as another species, and so as another step. Whether such a layer would form, or last at a process's temperature, isn't tested here.", "the_layer_alone_in_rev-vdW-DF2": {"copies_by_their_bonds": {"I to 2 Al and 1 Sc": 4, "I to 1 Al and 1 Sc": 2}}, "known_errors": ["Against 9 binding energies of H, O and small molecules on Ru, Rh and Ir, derived from measurements, the mean absolute error was 0.33 eV (29% of the mean size) in rev-vdW-DF2, 0.49 (43%) in r²SCAN+rVV10, 0.33 (29%) in optB88-vdW and 0.29 (25%) in RPBE. In rev-vdW-DF2, all of them were too strong. RPBE's error is mostly that of NH₃ and two alkanes, which it binds too weakly or not at all. In rev-vdW-DF2, 7 differences between them of over 0.2 eV (0.61 on average) were 25% off, and 100% had the right sign. So rev-vdW-DF2 missed our pass mark (0.2 eV and 25%, with differences under 50% off and 85% right in sign). Trends between faces are barely tested. No measured case had a halogen, a precursor or a large ligand, or was on Mo or a compound.", "In all 26 whole reactions that were checked against tabulated enthalpies (of metal halides, carbonyls and RuO₄), all four methods put the way from the gaseous precursor to the film too far uphill, by a mean 1.6 to 1.9 eV a molecule (47% to 57% of the mean size). Their spread doesn't show this error, and how it's shared among the steps is unknown.", "That check is of clean faces. Among spectators only two values were checked, water's binding among O on Ru and CO's barrier to burning among O on Rh (with 0.44 of a layer, against the measured 0.5), and the mean absolute error was 0.18 eV (20% of the mean size) in rev-vdW-DF2, 0.33 (37%) in r²SCAN+rVV10, 0.18 (21%) in optB88-vdW and 0.27 (30%) in RPBE. These are too few for a pass.", "A lower arrangement may exist. A fragment that is no step's reactant has seldom had such a start.", "Of 161 random states and tops on covered faces, a search twice as long from another seed found one lower by over 0.1 eV for 29 (18%), by 1.12 eV at most, and only a higher one for 25. It found one for 1 of the 2 that had none.", "In 14 random cases with no spin in the narrower cells, VASP's r²SCAN+rVV10 gave the saddles' heights over their two ends within 0.008 eV of this program's on average (1.0% of their mean size), and 0.04 eV at worst."], "search": "The learned potential PET-MAD relaxed 56 starts, and then 48 changes to the lowest. The starts brought the free molecule down onto the layer or into a hole in it, or took its poses from the clean face, so a lower form may lie behind a barrier. Some were set aside, as it bonded to a spectator (30 starts). Another learned potential relaxed the lowest again. DFT relaxed 6 of the proposed structures.", "reaction": "ScI3(g) → ScI3*", "its_energy_eV": {"covered": {"rev-vdW-DF2": -0.84, "r²SCAN+rVV10": -0.9, "optB88-vdW": -0.84, "RPBE": 1.27, "range": "2.17 eV, 225% of their mean size (0.06 eV without RPBE)", "signs": "differ, but only by RPBE's"}, "clean": {"rev-vdW-DF2": -3.6, "r²SCAN+rVV10": -3.71, "optB88-vdW": -3.65, "RPBE": -2.21}}, "rise_from_the_clean_face_eV": {"rev-vdW-DF2": 2.76, "r²SCAN+rVV10": 2.81, "optB88-vdW": 2.81, "RPBE": 3.48, "range": "0.72 eV, 24% of their mean size (0.05 eV without RPBE)", "signs": "agree"}, "in_rev-vdW-DF2": {"bonded": "Sc to 3 Al; I to 1 Sc (×2)", "bonded_on_the_clean_face": "Sc to 3 Al; I to 1 Sc (×3)", "bonds_to_the_slab_Å": {"Sc1–Al(s)": [2.92, 2.94, 2.96], "I2–Sc(s)": [2.94], "I4–Sc(s)": [2.93]}, "own_bonds_Å": {"Sc1–I2": 2.78, "Sc1–I3": 2.7, "Sc1–I4": 2.79}, "bader_charge_e": -0.26, "bader_charges_e": {"Sc1": 1.48, "I2": -0.57, "I3": -0.59, "I4": -0.57}, "work_function_eV": {"the_layer_alone": 4.58, "with_it": 5.02}, "wavenumbers_cm-1": "29 40 51 58 64 66 79 81 99 216 220 268", "to_the_nearest_spectators_Å": ["I2–I(l) 3.68", "I2–I(l) 3.78", "I3–I(l) 3.97"], "structure_Å": "Sc1 0.00 0.00 2.23; I2 -0.46 -2.69 2.79; I3 1.48 0.86 4.32; I4 -2.55 0.97 2.79; Al(s) 0.08 1.66 -0.16; Al(s) 1.51 -0.80 -0.16; Al(s) -1.36 -0.81 -0.27; Sc(s) -0.01 -3.24 -0.07; Sc(s) -2.78 1.57 -0.07; I(l) 1.26 -5.94 2.77; I(l) -4.17 -2.41 2.20; I(l) 3.12 3.80 2.22"}, "doubts": ["Some of these results are doubtful; see the notes after them."], "notes_on_the_results": {"doubts": ["In rev-vdW-DF2 1 of 6 starts of ScI3* didn't stay as they were. The lowest of those bonded to a spectator, or changed or pushed off one, 0.50 eV below the given state, which may be short-lived."]}, "run_times": ["a search for a fragment's layers with the learned potential PET-MAD (76 atoms): 1,589 s on 16 vCPUs (AMD EPYC).", "anneals by molecular dynamics, and relaxations with a learned potential, and not DFT (70 atoms): 92 s on one shared H100.", "relaxations with a learned potential, and not DFT, 2 runs (70 to 74 atoms): 1 to 3 s each on one shared H100.", "rev-vdW-DF2 relaxation of a slab in our DFT code, 11 runs (70 to 74 atoms): 42 to 620 s each on 16 vCPUs (AMD EPYC, Intel Xeon).", "rev-vdW-DF2 single point on a slab in our DFT code, with a search for lower electronic states, 5 runs (70 to 74 atoms): 28 to 738 s each on 16 vCPUs (AMD EPYC, Intel Xeon).", "a search for a fragment's poses with the learned potential PET-MAD (68 atoms): 757 s on 16 vCPUs (AMD EPYC).", "a search for a fragment's poses among spectators with the learned potential PET-MAD (74 atoms): 834 s on 16 vCPUs (Intel Xeon).", "r²SCAN+rVV10 single point on a slab in our DFT code, with a search for lower electronic states, 2 runs (70 to 74 atoms): 91 to 134 s each on 16 vCPUs (AMD EPYC, Intel Xeon).", "optB88-vdW single point on a slab in our DFT code, with a search for lower electronic states, 2 runs (70 to 74 atoms): 38 to 71 s each on 16 vCPUs (AMD EPYC, Intel Xeon).", "RPBE single point on a slab in our DFT code, with a search for lower electronic states, 2 runs (70 to 74 atoms): 34 to 51 s each on 16 vCPUs (AMD EPYC, Intel Xeon).", "rev-vdW-DF2 force constants of an adsorbate by finite differences in our DFT code (74 atoms): 628 s on 16 vCPUs (Intel Xeon)."]}